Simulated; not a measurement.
{"formula": "Sr3CaSi8", "space_group": "R32", "property": "orbital make-up of the electronic states", "method": {"name": "r²SCAN, with Löwdin's projections of the states", "program": "our DFT code", "known_error": "In our tests on 61 crystals, our DFT code and VASP agreed within 0.05 eV on a centre and 1 point on a share nine times in ten, but another choice of orbitals often changes a share by 10 to 60% of itself, and typically moves a centre by 0.1 eV, or by 0.3 for an early metal's d and 0.7 for a metal's p."}, "notes": ["Our DFT code projects the states on free atoms' orbitals, made orthogonal by Löwdin's method, and our own script averages over energy, so counts and shares are approximate.", "A shell's centre is the mean energy of the middle 80% of its filled states, over all its element's atoms, and its marks are the means around their 10% and 90% points. Its count includes its share of the bonds, so a formally empty shell has one too.", "Energies are from the Fermi level, and states are counted down to −17 eV. A shell may have gaps between its marks, so its centre is a mean and needn't be a level. Weight in a distant band can pull a mark far out, and the centre too.", "Densities of states are of both spins, and are converged to about 5%, except beside narrow peaks and in dips. Those at the Fermi level are averaged over about 0.1 eV, so beside a steep edge they take in its tail.", "The rest of the states lies in shells that aren't named, such as most elements' outer s, or in no orbital, as between the atoms. Most metals' empty p shells aren't projected on, so their neighbours' counts and shares take in part of that weight.", "The empty d shells of Sr and Ca are projected on for the shares, and not for the counts.", "The d shells of Sr and Ca are wide enough to take in part of the neighbours' states, so their weight at the Fermi level can be too high."], "caution": "The crystal's structure or ground state is in some doubt; see the notes after the results.", "structure": {"cell": {"a": 9.167, "c": 11.303}, "sites": [["Sr", "9d", 0.2503, 0, 0], ["Ca", "3b", 0, 0, 0.5], ["Si", "6c", 0, 0, 0.2069], ["Si", "18f", 0.0486, 0.6009, 0.9008]], "relaxed_in": "r²SCAN", "starting_structure": "a calculated one from the Materials Project"}, "values": {"filled_shells": {"Si 3p": {"electrons_per_atom": 3.3, "centre_eV": -3.65, "lower_mark_eV": -8.1, "upper_mark_eV": -1.2}}, "states_at_the_fermi_level_per_eV_per_atom": 0.15, "mean_states_per_eV_per_atom_in_ranges_from_the_fermi_level": {"−1.5 to 0 eV": 0.24, "−0.3 to 0 eV": 0.14, "0 to 0.3 eV": 0.18, "0 to 1.5 eV": 0.47}, "shares_at_the_fermi_level_percent": {"Si 3p": 42, "Sr 4d": 19, "Ca 3d": 5, "the rest": 34}, "states_at_the_fermi_level_per_eV_per_atom_of_its_element": {"Sr 4d": 0.11, "Ca 3d": 0.084, "Si 3p": 0.092}}, "ground_state": {"method": "r²SCAN", "program": "our DFT code", "energy_above_hull_meV_per_atom": 15, "magnetic_order": "none"}, "notes_on_the_results": {"notes": ["Within 1.5 eV of the Fermi level the density of states, per eV and atom and averaged over about 0.1 eV, is highest (0.92) at the upper end of that range. Within 1.5 eV of the Fermi level it is lowest (0.12) at −0.05 eV.", "The remaining notes are on the crystal's structure and ground state.", "The ground state's bands, in r²SCAN, touch or overlap only slightly, and that functional can close a real gap."]}, "run_times": {"this_property": ["Our DFT code, r²SCAN single point with density of states, 2 runs (12 atoms, 6×6×6 k-mesh, 10×10×10 k-mesh for the density of states): 26 to 29 s each on 16 vCPUs (AMD EPYC).", "Of these, the runs added for the analysis of the shells (methods run: r²SCAN) used 7.7 vCPU-minutes.", "Of these, the runs added for the analysis of the Fermi level (methods run: r²SCAN) used 6.9 vCPU-minutes.", "A calculation may also rest on runs that weren't added for it."]}}